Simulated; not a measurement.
{"formula": "Sr2MgIrO6", "space_group": "Fm-3m", "property": "electronic permittivity and Born charges", "method": {"name": "HSE06 perturbation theory, with the ions held, on the structure from r²SCAN, in its magnetic order and averaged over that order's domains", "program": "dft", "known_error": "In our tests of HSE06 on 15 magnetic insulators, beside four in which it gave no value or didn't finish, the electronic permittivity was typically 6% from the measured one, and no crystal's mean error was much over 10%, except in two compounds of Eu, whose values were 20 and 51% too high, but no tested crystal had a moment on a 4d or 5d metal."}, "notes": ["The indices and the reflectance, at normal incidence, hold well below the gap and above the vibrations, and the polarisability is by Clausius and Mossotti's relation.", "Tensors have x along a and y in the plane of a and b, and a Born tensor is that of the atom at its site's listed position, with a row for each direction of the field.", "The structure's stability wasn't tested in HSE06.", "The values leave out spin–orbit coupling.", "The remaining notes are on the crystal's structure and ground state.", "The magnetic orders were compared without spin–orbit coupling, which is strong on Ir, and can change which is lowest.", "r²SCAN can choose the wrong magnetic order, or give one to a crystal that really has none."], "caution": "Some of these results are doubtful; see the notes after them.", "structure": {"cell": {"a": 7.889}, "sites": [["Sr", "8c", 0.25, 0.25, 0.25], ["Mg", "4a", 0, 0, 0], ["Ir", "4b", 0.5, 0.5, 0.5], ["O", "24e", 0.257, 0, 0]], "relaxed_in": "r²SCAN", "starting_structure": "a calculated one from the Materials Project"}, "values": {"electronic_permittivity": 5.2, "refractive_index": 2.28, "principal_refractive_indices": [2.28, 2.28, 2.28], "birefringence": 0.0, "reflectance_below_the_gap": 0.152, "electronic_polarisability_Å3_per_formula_unit": 17.1, "electronic_permittivity_tensor": [[5.2, 0, 0], [0, 5.2, 0], [0, 0, 5.2]], "born_charges_e": [{"site": "Sr", "mean": 2.55}, {"site": "Mg", "mean": 3.29}, {"site": "Ir", "mean": 6.25}, {"site": "O", "mean": -2.44, "tensor": [[-3.75, 0, 0], [0, -1.78, 0], [0, 0, -1.78]]}]}, "ground_state": {"method": "r²SCAN", "program": "dft", "energy_above_hull_meV_per_atom": 0, "magnetic_order": "antiferromagnetic"}, "notes_on_the_results": {"notes": ["Where the gap without exact exchange is narrow or closed, as it is here, HSE06's electronic permittivity can be far off.", "The remaining notes are on the crystal's structure and ground state.", "Without a U, the gap in r²SCAN of a compound with moments on an open d shell can be several times too narrow."]}, "run_times": {"this_property": ["HSE06 single point (20 atoms, 36 k-points, spin-polarised): 1.9 min on 16 vCPUs (AMD EPYC).", "HSE06 DFPT permittivity and Born charges with their ground state (20 atoms, 36 k-points, spin-polarised): 16 min on 16 vCPUs (AMD EPYC).", "Together these used 4.8 vCPU-hours."]}}